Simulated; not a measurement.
{"material": "amorphous SiO₂/largely crystalline HfO₂ with an oxide layer of 75% Sn and 25% Ca", "family": "dipole layers between amorphous silica and largely crystalline hafnia", "design": {"dopant": "Ca", "codopant": "Sn", "share": 75}, "added_cations_1e14_per_cm2": {"Ca": 1.81, "Sn": 5.44}, "method": "Learned potentials made this structure. NEP89 quenched the two films, and PET-MAD relaxed them, and then, with every mass set to 25 u, melted the middle of the stack at 5000 K, held it at 3200 K for 4.5 ps, cooled it to 1400 K in 9 ps and then to 100 K, and relaxed it. r²SCAN at 500 eV (PAW, Γ point, dipole correction) then relaxed it for up to 12 steps, towards 0.12 eV/Å. Atoms tagged 0 stayed where the potentials put them, and those tagged 2 moved as one body. The undoped stacks' and crystalline oxides' values were calculated beforehand in the DFT code, with the same PAW files. A threshold shift is the vacuum step of a blank, which is the same stack with a layer of HfO₂, less this stack's.", "check_against_measurements": "This method missed its check: for six elements, differences between mean shifts were 0.32 V off, where 0.25 was allowed and predicting no change gives 0.44. That supports a large change's direction, and not its size. The other quantities are unchecked. No measured shift was compared for Ca. No measured shift was compared for Sn.", "limits": "There is no silicon channel, gate metal or fixed charge, and the layer was put at the interface by hand. The potentials have no explicit long-range electrostatics. PET-MAD's energies favour large dipoles more than r²SCAN's do, so it probably exaggerates differences between layers. The slab's free faces can set its gap. The melt's height is fixed by an assumed volume for each oxide, which the added thickness mostly repeats.", "note": "This is one small glass. Its step scatters from glass to glass by 0.6 to 1.2 V, depending on the layer, so only the mean of many is a prediction. A state's shares are as the DFT code divides it among the atoms, and another division would give other shares.", "zero_of_the_shifts": "The blank only adds HfO₂ to HfO₂, which should shift nothing, yet its vacuum step lies 0.26 ± 0.05 V from that of the stack with no layer, for an unknown cause. So the zero of these shifts is unsure by about that much, and those from the blank were mostly more negative than the measured ones. This layer's mean shift is negative from the blank and positive from the stack with no layer, so the calculation doesn't show which way it moves a threshold.", "threshold_shift_of_all_cells_V": {"mean": -0.205, "standard_error": 0.081, "cells": 120, "mean_from_the_stack_with_no_layer": 0.043}, "r2SCAN": {"vacuum_step_hafnia_less_silica_eV": -0.995, "slab_gap_eV": 2.712, "highest_filled_state_shares": {"O": 0.95, "Si": 0.01, "Hf": 0.02, "Sn": 0.0, "Ca": 0.02}, "lowest_empty_state_shares": {"O": 0.61, "Si": 0.04, "Hf": 0.02, "Sn": 0.32, "Ca": 0.01}, "threshold_shift_V": -0.301, "largest_force_left_eV_per_angstrom": 0.109, "dopants": {"Ca": {"effective_coordination_number": 3.95, "oxygen_bond_angstrom": 2.296, "share_of_its_oxygens_on_Si": 0.78, "share_of_its_oxygens_on_Hf": 0.11}, "Sn": {"effective_coordination_number": 4.91, "oxygen_bond_angstrom": 2.021, "share_of_its_oxygens_on_Si": 0.5, "share_of_its_oxygens_on_Hf": 0.46}}, "Si_O_Si_bridges": 40, "oxygens_on_one_Si": 16, "O_O_bonds": 0}, "structure_from_the_learned_potentials": {"cell_angstrom": [10.5, 10.5, 29.0], "elements": "O O Si O O O O Si O O O Si O O O Si O Si Si O O O O O O O Si O Si Si O O O Si O O Si O Si O Si O O O O Si O O Si O Si O O O O Si O O Si O O Si Si O O Si Si O Si Si O O O O Hf O O O O O O O O O Hf Hf O Hf Hf O O Hf O Hf O O O Hf O Hf Hf O O O O O O Hf Hf O O O Hf Hf O O Hf O Hf O O Hf O O O Hf O O O O Hf Hf O Hf O O O Hf O O O O Hf Hf Sn O O Sn O O Ca Sn O O Sn O O O O O O Sn O Ca Sn O", "tags": "1000100110000110010010110010011010101111100110011111001110000100111100112212111222122212111221121121212122212211121212112222122111122211211121211111111111111111111111", "positions_angstrom": [[6.422, 9.027, 9.876], [10.329, 9.98, 5.447], [3.38, 1.358, 6.15], [6.757, 5.049, 8.344], [0.465, 9.16, 10.061], [6.169, 8.656, 5.647], [4.841, 9.188, 7.829], [3.659, 9.815, 11.99], [5.429, 5.566, 10.688], [3.032, 5.545, 5.222], [8.821, 7.913, 5.523], [7.364, 7.682, 6.19], [7.902, 3.769, 6.375], [9.285, 3.829, 10.822], [3.325, 2.036, 10.384], [0.332, 0.782, 6.265], [10.494, 8.426, 7.555], [4.288, 2.066, 9.102], [10.331, 9.633, 8.644], [9.469, 2.91, 8.371], [5.715, 5.832, 14.273], [4.723, 3.605, 8.971], [8.669, 8.052, 10.543], [5.393, 0.88, 9.312], [10.488, 4.592, 6.667], [1.016, 7.548, 5.256], [10.359, 3.335, 9.705], [3.54, 8.05, 5.884], [9.413, 3.357, 6.81], [3.12, 8.334, 14.49], [4.454, 9.942, 18.156], [0.295, 0.471, 7.869], [0.76, 2.213, 10.534], [10.304, 8.426, 5.925], [6.468, 10.115, 16.205], [1.853, 0.997, 5.83], [9.876, 8.962, 11.28], [8.114, 5.046, 15.082], [2.109, 1.777, 11.38], [6.804, 3.277, 10.324], [9.21, 0.994, 12.971], [9.912, 2.078, 5.943], [6.963, 6.157, 5.887], [4.406, 4.91, 18.077], [0.839, 4.538, 9.154], [3.625, 4.202, 5.988], [1.872, 6.428, 7.387], [2.293, 2.668, 12.748], [7.801, 8.603, 9.204], [3.975, 9.431, 10.435], [5.914, 4.489, 9.644], [8.072, 1.784, 12.151], [3.558, 1.579, 7.757], [3.666, 2.724, 5.298], [0.222, 4.991, 13.042], [5.112, 9.779, 9.326], [10.144, 1.97, 13.873], [4.324, 0.111, 5.683], [2.386, 6.914, 5.904], [5.187, 4.408, 6.356], [7.48, 7.823, 7.79], [9.171, 5.735, 16.085], [4.714, 9.126, 6.228], [2.556, 3.998, 7.212], [9.764, 10.49, 11.821], [3.314, 2.826, 14.067], [7.899, 3.251, 11.477], [8.774, 10.34, 14.111], [6.7, 4.818, 6.733], [1.29, 4.928, 7.623], [5.839, 4.16, 16.315], [8.73, 9.883, 8.84], [6.372, 5.775, 23.714], [1.122, 8.529, 21.953], [2.805, 3.388, 18.57], [1.114, 5.802, 21.762], [1.173, 4.665, 18.298], [7.491, 4.23, 12.691], [1.189, 9.929, 18.175], [4.626, 8.531, 21.941], [4.625, 0.556, 21.756], [6.373, 0.525, 23.709], [3.346, 8.4, 12.82], [2.87, 5.777, 23.708], [9.875, 9.649, 22.251], [8.12, 1.812, 23.346], [4.484, 2.29, 18.112], [8.121, 7.061, 23.343], [1.11, 0.834, 19.651], [2.849, 1.965, 20.0], [2.281, 0.233, 11.917], [4.622, 1.814, 23.34], [4.621, 3.28, 21.951], [6.129, 8.698, 17.917], [8.042, 9.51, 18.267], [9.872, 8.214, 23.778], [9.783, 6.86, 15.048], [8.124, 0.614, 19.592], [6.37, 8.217, 23.765], [4.655, 0.82, 19.63], [4.622, 7.066, 23.335], [3.352, 6.81, 14.978], [6.37, 2.966, 23.775], [2.336, 3.668, 15.083], [1.118, 3.277, 21.95], [9.869, 5.772, 23.714], [8.128, 8.526, 21.953], [10.005, 8.64, 18.315], [9.867, 4.396, 22.243], [9.869, 2.964, 23.771], [6.243, 4.695, 20.026], [8.066, 4.231, 18.243], [8.166, 5.903, 19.503], [2.869, 4.397, 22.243], [9.917, 9.892, 20.03], [2.875, 8.216, 23.764], [4.59, 6.169, 19.665], [9.875, 0.524, 23.722], [9.988, 3.369, 18.345], [2.927, 4.684, 20.151], [2.87, 2.966, 23.77], [2.875, 9.649, 22.24], [8.128, 0.55, 21.765], [4.623, 5.801, 21.758], [9.863, 4.65, 20.058], [1.12, 1.813, 23.342], [2.876, 0.525, 23.707], [2.865, 9.973, 20.147], [6.837, 1.812, 14.846], [6.308, 9.974, 20.093], [6.106, 3.565, 18.27], [6.372, 4.398, 22.245], [8.118, 3.273, 21.951], [1.119, 7.063, 23.342], [1.191, 2.193, 18.066], [8.978, 6.519, 17.517], [8.119, 5.8, 21.762], [1.091, 6.099, 19.669], [6.551, 1.907, 19.43], [6.482, 7.156, 19.345], [1.118, 0.554, 21.762], [9.641, 9.458, 16.328], [6.379, 9.649, 22.24], [4.965, 6.136, 16.119], [6.503, 3.928, 14.441], [1.658, 8.947, 14.818], [4.633, 3.591, 13.524], [0.474, 3.75, 14.43], [10.175, 4.363, 16.244], [4.28, 7.444, 17.895], [8.886, 6.044, 12.952], [10.26, 8.716, 14.588], [1.198, 7.453, 18.08], [2.857, 7.221, 20.022], [2.798, 8.69, 18.542], [10.135, 8.102, 12.64], [3.705, 1.524, 14.911], [9.766, 7.202, 19.805], [9.797, 1.935, 19.811], [8.704, 1.631, 17.547], [4.904, 0.046, 12.742], [5.254, 0.356, 14.717], [4.231, 9.224, 15.229], [4.348, 5.868, 12.556], [8.229, 0.481, 16.038], [6.422, 7.33, 16.535]]}, "structure_after_r2SCAN": {"cell_angstrom": [10.5, 10.5, 29.0], "elements": "O O Si O O O O Si O O O Si O O O Si O Si Si O O O O O O O Si O Si Si O O O Si O O Si O Si O Si O O O O Si O O Si O Si O O O O Si O O Si O O Si Si O O Si Si O Si Si O O O O Hf O O O O O O O O O Hf Hf O Hf Hf O O Hf O Hf O O O Hf O Hf Hf O O O O O O Hf Hf O O O Hf Hf O O Hf O Hf O O Hf O O O Hf O O O O Hf Hf O Hf O O O Hf O O O O Hf Hf Sn O O Sn O O Ca Sn O O Sn O O O O O O Sn O Ca Sn O", "tags": "1000100110000110010010110010011010101111100110011111001110000100111100112212111222122212111221121121212122212211121212112222122111122211211121211111111111111111111111", "positions_angstrom": [[6.41, 9.064, 9.872], [10.329, 9.98, 5.447], [3.38, 1.358, 6.15], [6.757, 5.049, 8.344], [0.477, 9.093, 10.022], [6.169, 8.656, 5.647], [4.841, 9.188, 7.829], [3.478, 9.777, 11.805], [5.391, 5.58, 10.655], [3.032, 5.545, 5.222], [8.821, 7.913, 5.523], [7.364, 7.682, 6.19], [7.902, 3.769, 6.375], [9.232, 3.912, 10.757], [3.232, 2.132, 10.366], [0.332, 0.782, 6.265], [10.494, 8.426, 7.555], [4.246, 2.086, 9.117], [10.331, 9.633, 8.644], [9.469, 2.91, 8.371], [5.371, 5.867, 13.982], [4.723, 3.605, 8.971], [8.642, 8.011, 10.489], [5.326, 0.889, 9.376], [10.488, 4.592, 6.667], [1.016, 7.548, 5.256], [10.323, 3.38, 9.68], [3.54, 8.05, 5.884], [9.413, 3.357, 6.81], [2.852, 8.347, 14.268], [4.084, 10.065, 17.792], [0.295, 0.471, 7.869], [0.645, 2.197, 10.461], [10.304, 8.426, 5.925], [6.233, 10.179, 15.936], [1.853, 0.997, 5.83], [9.864, 8.918, 11.208], [7.759, 5.251, 14.82], [1.984, 1.777, 11.293], [6.775, 3.266, 10.216], [9.068, 0.928, 12.809], [9.912, 2.078, 5.943], [6.963, 6.157, 5.887], [4.044, 5.04, 17.715], [0.84, 4.56, 9.156], [3.625, 4.202, 5.988], [1.872, 6.428, 7.387], [2.029, 2.604, 12.704], [7.777, 8.615, 9.189], [3.861, 9.364, 10.284], [5.894, 4.508, 9.619], [8.037, 1.734, 11.893], [3.558, 1.579, 7.757], [3.666, 2.724, 5.298], [0.097, 4.935, 12.921], [5.084, 9.786, 9.311], [9.88, 1.89, 13.855], [4.324, 0.111, 5.683], [2.386, 6.914, 5.904], [5.187, 4.408, 6.356], [7.48, 7.823, 7.79], [8.857, 5.804, 15.84], [4.714, 9.126, 6.228], [2.556, 3.998, 7.212], [9.772, 10.454, 11.724], [3.083, 2.814, 13.981], [7.864, 3.238, 11.353], [8.473, 10.278, 13.841], [6.7, 4.818, 6.733], [1.29, 4.928, 7.623], [5.507, 4.223, 16.016], [8.73, 9.889, 8.848], [5.973, 5.944, 23.359], [0.723, 8.698, 21.599], [2.415, 3.515, 18.187], [0.715, 5.97, 21.407], [0.78, 4.792, 17.957], [7.418, 4.174, 12.572], [0.809, 10.055, 17.856], [4.227, 8.7, 21.587], [4.226, 0.725, 21.402], [5.973, 0.694, 23.355], [3.084, 8.384, 12.603], [2.471, 5.945, 23.353], [9.476, 9.818, 21.896], [7.721, 1.981, 22.992], [4.107, 2.416, 17.782], [7.722, 7.23, 22.989], [0.725, 0.982, 19.304], [2.45, 2.116, 19.631], [2.136, 0.216, 11.726], [4.223, 1.983, 22.986], [4.222, 3.448, 21.596], [5.768, 8.804, 17.592], [7.682, 9.577, 17.996], [9.473, 8.383, 23.424], [9.627, 6.866, 14.853], [7.736, 0.732, 19.257], [5.971, 8.385, 23.411], [4.262, 0.948, 19.275], [4.223, 7.235, 22.98], [2.988, 6.806, 14.716], [5.971, 3.135, 23.42], [2.096, 3.619, 15.03], [0.719, 3.446, 21.596], [9.47, 5.941, 23.359], [7.729, 8.695, 21.599], [9.628, 8.763, 18.054], [9.468, 4.565, 21.889], [9.47, 3.133, 23.417], [5.84, 4.829, 19.692], [7.679, 4.353, 17.926], [7.783, 6.041, 19.185], [2.469, 4.566, 21.889], [9.54, 10.048, 19.704], [2.476, 8.384, 23.41], [4.196, 6.303, 19.322], [9.476, 0.692, 23.368], [9.59, 3.489, 18.05], [2.547, 4.832, 19.776], [2.47, 3.134, 23.416], [2.476, 9.817, 21.885], [7.728, 0.719, 21.411], [4.224, 5.97, 21.404], [9.478, 4.796, 19.722], [0.721, 1.981, 22.988], [2.477, 0.693, 23.353], [2.494, 10.122, 19.786], [6.592, 1.86, 14.548], [5.906, 10.112, 19.738], [5.738, 3.674, 17.974], [5.973, 4.566, 21.89], [7.719, 3.442, 21.596], [0.72, 7.232, 22.988], [0.789, 2.318, 17.708], [8.654, 6.605, 17.25], [7.72, 5.969, 21.407], [0.714, 6.23, 19.319], [6.172, 2.029, 19.104], [6.095, 7.283, 19.041], [0.718, 0.723, 21.407], [9.324, 9.555, 16.077], [5.979, 9.818, 21.885], [4.63, 6.204, 15.84], [6.234, 4.006, 14.186], [1.448, 9.065, 14.637], [4.356, 3.573, 13.34], [0.246, 3.69, 14.311], [9.762, 4.356, 15.979], [3.91, 7.568, 17.557], [8.772, 6.044, 12.727], [10.057, 8.729, 14.453], [0.823, 7.58, 17.733], [2.475, 7.374, 19.672], [2.422, 8.827, 18.184], [10.103, 8.052, 12.545], [3.493, 1.495, 14.781], [9.394, 7.338, 19.514], [9.411, 2.069, 19.5], [8.332, 1.722, 17.244], [4.728, 0.014, 12.526], [5.026, 0.349, 14.473], [4.041, 9.17, 14.958], [4.0, 5.89, 12.324], [7.962, 0.6, 15.697], [6.095, 7.38, 16.271]]}, "run_times": ["melt and quench of 2 cells with the learned potential PET-MAD, 64 runs (166 atoms): 2,030 to 5,473 s each on 4 vCPUs (AMD EPYC, Intel Xeon).", "r²SCAN relaxation, 126 runs (166 atoms): 122 to 878 s each on 16 vCPUs (AMD EPYC, Intel Xeon).", "HSE06 single point, 4 runs (166 atoms): 543 to 712 s each on 16 vCPUs (AMD EPYC, Intel Xeon)."]}